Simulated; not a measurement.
{"formula": "Mg2Ni5GaB2", "space_group": "P4/mbm", "property": "plasma frequency and Fermi velocity", "method": {"name": "r²SCAN", "program": "The DFT code and BoltzTraP2 26.3.1", "known_error": "In our tests on 28 metals, its plasma frequencies missed the measured ones by 13% in the median and were mostly too high, most of all in the magnets Fe and FeSn, at 1.7 and 2.6 times the measured."}, "notes": ["BoltzTraP2 interpolated the bands from 644 irreducible k-points. The sums over the Fermi surface are at 300 K, without spin–orbit coupling. The plasma frequency is Drude's, unscreened. All electrons are taken to have one mean free path λ, which isn't calculated. Correlations that make electrons heavier are left out."], "structure": {"cell": {"a": 8.658, "c": 2.91}, "sites": [["Mg", "4g", 0.1766, 0.6766, 0], ["Ni", "2c", 0, 0.5, 0.5], ["Ni", "8j", 0.0692, 0.2227, 0.5], ["Ga", "2a", 0, 0, 0], ["B", "4g", 0.3793, 0.8793, 0]], "relaxed_in": "r²SCAN", "starting_structure": "a calculated one from the Alexandria database"}, "values": {"plasma_frequency_eV": 3.85, "rms_fermi_velocity_1e5_m_per_s": 3.03, "resistivity_times_mean_free_path_1e-16_ohm_m2": 12.3, "lowest_plasma_frequency_eV": 2.9, "highest_plasma_frequency_eV": 5.25, "resistivity_times_mean_free_path_along_best_axis_1e-16_ohm_m2": 7.99, "resistivity_times_mean_free_path_along_worst_axis_1e-16_ohm_m2": 16.7}, "ground_state": {"method": "r²SCAN", "program": "dft", "energy_above_hull_meV_per_atom": 7, "magnetic_order": "none"}, "notes_on_the_results": {"notes": ["The plasma frequency is 2.90 eV in the ab plane and 5.25 along c, with a root mean square of 3.85. On their own k-mesh, these sums have 0.67 states per eV and atom at the Fermi level.", "The resistivity times λ is 16.7 × 10⁻¹⁶ Ω m² in the ab plane and 7.99 along c, with a harmonic mean of 12.3."]}, "run_times": {"this_property": ["r²SCAN single point with band energies, 7 runs (20 atoms, 224 k-points): from 10 s (bands at 50 k-points) to 47 s (bands at 320 k-points) on 16 vCPUs (AMD EPYC), summing to 3.4 min.", "BoltzTraP2, band interpolation and Boltzmann transport, 4 runs (20 atoms, 10 bands): from 5 s (50 irreducible k-points) to 8 s (644 irreducible k-points) on 4 vCPUs (AMD EPYC), summing to 24 s.", "Together these used 55 vCPU-minutes."]}}